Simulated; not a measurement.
{"formula": "Hg3ZnSe4", "space_group": "I-42m", "property": "optical response and colour of a metal", "method": {"name": "r²SCAN+rVV10", "program": "dft", "known_error": "In our tests on 21 metals, its reflectance near 633 nm missed the measured one by 4 percentage points in the median, but by 19 to 28 in copper, TiN and AuAl₂, and in an earlier test by 38 in VN."}, "notes": ["The spectrum is that of independent particles, without local fields or spin–orbit coupling. The free electrons' damping isn't calculated, but taken as 0.1 eV. The transitions between bands are smeared by 0.1 eV, and their lifetimes, which would smooth peaks and dips, are left out.", "A reflectance is a flat surface's at normal incidence, and the colour is that of its mirror reflection in daylight. They and ε are means over polarisations. The film is free-standing and has that mean ε, and the sunlight is AM1.5G. The sphere is far smaller than the wavelength, and a value for a range is a mean over photon energy."], "caution": "Some of these results are doubtful; see the notes after them.", "values": {"unscreened_plasma_energy_of_free_electrons_eV": null, "polarisation_of_plasmon_and_onset": "none, as they are those of the mean ε", "lowest_plasmon_eV": null, "interband_onset_eV": null, "reflectance_percent": {"450 nm": 33, "550 nm": 33, "633 nm": 30, "650 nm": 29}, "permittivity_at_633_nm": {"ε1": 10, "ε2": 3.9}, "interband_ε2": {"0.5 eV": 3.3, "0.75 eV": 3.1, "1 eV": 3.0, "1.25 eV": 3.1, "1.5 eV": 3.2, "2 eV": 4.0, "3 eV": 7.6, "5 eV": 6.8}, "colour_CIELAB": {"L*": 64, "a*": -5, "b*": -1, "C*": 5}, "sunlight_absorbed_by_an_opaque_piece_percent": 70, "daylight_through_a_10_nm_film_percent": 49, "width_of_hyperbolic_range_eV": 0.0, "absorption_of_a_small_sphere_in_water_um2_per_um3": {"400 to 700 nm": 9.9, "700 to 1350 nm": 2.5}, "mean_interband_ε2_from_800_to_2500_nm": 3.1}, "structure": {"cell": {"a": 6.017, "c": 12.002}, "sites": [["Hg", "2a", 0, 0, 0], ["Hg", "4d", 0, 0.5, 0.25], ["Zn", "2b", 0, 0, 0.5], ["Se", "8i", 0.2345, 0.2345, 0.3819]], "relaxed_in": "r²SCAN+rVV10", "starting_structure": "a calculated one from the Alexandria database"}, "ground_state": {"method": "r²SCAN+rVV10", "program": "dft", "energy_above_hull_meV_per_atom": 24, "magnetic_order": "none"}, "notes_on_the_results": {"notes": ["In this method it is a semimetal, whose few free carriers depend on how the Fermi level is smeared. Their plasma energy comes out about 0.1 eV, which is too rough to count as a value, and the plasmon gets none either.", "Up to 8 eV, the mean ε₂ of the transitions between bands has local peaks of 9.6 at 2.6 eV, 7.0 at 4.9 eV, 9.1 at 5.6 eV and 8.0 at 7.2 eV. It is already over 1 at 0.3 eV, the lowest energy that is looked at, so no onset is given.", "Between 0.5 and 5 eV, a small sphere of it in water absorbs with its most prominent peak at 3.92 eV, where its cross-section for each volume is 27 μm² per μm³ and ε is 3.6 + 5.3i for the polarisation that absorbs most. By 5 eV that cross-section has risen further, to 37. The sphere's plasmon needs ε₁ near −3.5 and a small ε₂.", "The remaining notes are on the crystal's structure and ground state.", "The ground state's bands, in r²SCAN+rVV10, touch or overlap only slightly, and that functional can close a real gap."]}, "run_times": {"this_property": ["r²SCAN+rVV10 single point with independent-particle optics (8 atoms, 245 k-points, 60 empty bands): 41 min on 4 vCPUs (Intel Xeon)."]}}